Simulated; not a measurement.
{"formula": "KNdTe4", "space_group": "P4/nbm", "property": "infrared spectrum", "method": {"name": "r²SCAN+rVV10, from the harmonic vibrations at Γ and the Born charges, with the response to a field in r²SCAN", "program": "our DFT code", "known_error": "In our tests of r²SCAN on 200 measured infrared and Raman lines of 41 crystals, half of the frequencies were within 1.6% and nine in ten within 7%, soft ones worst, but no intensity was compared with a measurement; none of those tests used our PAW files with 4f in the core."}, "notes": ["By symmetry, the optical modes are 2A1g + B1g + 2B2g + 5Eg, seen in Raman spectra alone; 3A2u + 4Eu, seen in infrared spectra alone; and A1u + 3A2g + 2B1u + B2u, seen in neither.", "Only a few kinds of bond are examined in naming a mode's motion, so it may also stretch others.", "The lines are at their harmonic, transverse frequencies. Stability away from Γ wasn't calculated. Intensities are areas, averaged over directions and for a mole of the formula as it's written. A relative one has the largest as 100, and is null where symmetry forbids the line. Brackets give the direction of the field that is absorbed. Only the main shares of the kinetic energy are given.", "The values leave out spin–orbit coupling.", "The remaining notes are on the crystal's structure and ground state.", "Nd is calculated as trivalent, with its 4f electrons held in the core, so their moment and levels are left out. Its PAW file is pslibrary's, regenerated with an added f projector that was set by agreement with VASP.", "Without spin–orbit coupling, a narrow gap in r²SCAN+rVV10 of a compound of Sb, Te, Hg or Tl can be too wide as well as too narrow.", "The ground state's values with spin–orbit coupling are our DFT code's without it, plus the changes that VASP finds in r²SCAN, since our DFT code can't add it with our PAW files that hold 4f electrons in the core."], "structure": {"origin_choice": 2, "cell": {"a": 6.921, "c": 8.686}, "sites": [["K", "2a", 0.25, 0.25, 0], ["Nd", "2b", 0.25, 0.25, 0.5], ["Te", "8m", 0.1073, 0.8927, 0.2807]], "relaxed_in": "r²SCAN+rVV10", "starting_structure": "a measured one from the Crystallography Open Database"}, "values": {"infrared_active_lines": 7, "strongest_line_cm-1": 131, "its_intensity_km_per_mol": 399, "total_intensity_km_per_mol": 565, "highest_polar_longitudinal_frequency_cm-1": 173, "lines": [{"frequency_cm-1": 35, "symmetry": "A2g", "relative_intensity": null, "raman_active": false, "kinetic_energy": "Te 73%, Nd 25%", "motion": "turns Te₂ groups"}, {"frequency_cm-1": 52, "symmetry": "Eg", "relative_intensity": null, "raman_active": true, "kinetic_energy": "Te 70%, Nd 24%"}, {"frequency_cm-1": 60, "symmetry": "Eg", "relative_intensity": null, "raman_active": true, "kinetic_energy": "Te 87%", "motion": "shifts Te₂ groups"}, {"frequency_cm-1": 72, "symmetry": "B2g", "relative_intensity": null, "raman_active": true, "kinetic_energy": "Te 100%", "motion": "shifts Te₂ groups"}, {"frequency_cm-1": 75, "symmetry": "B1u", "relative_intensity": null, "raman_active": false, "kinetic_energy": "Te 100%", "motion": "shifts Te₂ groups"}, {"frequency_cm-1": 79, "symmetry": "Eu (⊥ c)", "relative_intensity": 0, "raman_active": false, "kinetic_energy": "Te 77%, K 21%", "motion": "shifts Te₂ groups"}, {"frequency_cm-1": 82, "symmetry": "Eu (⊥ c)", "relative_intensity": 6, "raman_active": false, "kinetic_energy": "Te 87%", "motion": "turns Te₂ groups"}, {"frequency_cm-1": 85, "symmetry": "Eg", "relative_intensity": null, "raman_active": true, "kinetic_energy": "Te 80%, K 15%", "motion": "shifts Te₂ groups"}, {"frequency_cm-1": 88, "symmetry": "A1g", "relative_intensity": null, "raman_active": true, "kinetic_energy": "Te 100%", "motion": "shifts Te₂ groups"}, {"frequency_cm-1": 88, "symmetry": "A1u", "relative_intensity": null, "raman_active": false, "kinetic_energy": "Te 100%", "motion": "turns Te₂ groups"}, {"frequency_cm-1": 94, "symmetry": "Eu (⊥ c)", "relative_intensity": 0, "raman_active": false, "kinetic_energy": "K 61%, Te 26%"}, {"frequency_cm-1": 106, "symmetry": "A2g", "relative_intensity": null, "raman_active": false, "kinetic_energy": "Nd 57%, K 30%", "motion": "stretches Nd–Te"}, {"frequency_cm-1": 108, "symmetry": "B2u", "relative_intensity": null, "raman_active": false, "kinetic_energy": "Te 100%", "motion": "turns Te₂ groups"}, {"frequency_cm-1": 111, "symmetry": "Eg", "relative_intensity": null, "raman_active": true, "kinetic_energy": "K 65%, Te 29%"}, {"frequency_cm-1": 113, "symmetry": "B1g", "relative_intensity": null, "raman_active": true, "kinetic_energy": "Te 100%", "motion": "turns Te₂ groups"}, {"frequency_cm-1": 127, "symmetry": "A2u (∥ c)", "relative_intensity": 32, "raman_active": false, "kinetic_energy": "K 49%, Nd 28%, Te 23%", "motion": "stretches Nd–Te"}, {"frequency_cm-1": 129, "symmetry": "Eg", "relative_intensity": null, "raman_active": true, "kinetic_energy": "Nd 64%, Te 33%", "motion": "stretches Nd–Te"}, {"frequency_cm-1": 131, "symmetry": "Eu (⊥ c)", "relative_intensity": 100, "raman_active": false, "kinetic_energy": "Nd 58%, Te 37%", "motion": "stretches Nd–Te"}, {"frequency_cm-1": 137, "symmetry": "A2g", "relative_intensity": null, "raman_active": false, "kinetic_energy": "K 68%, Nd 18%"}, {"frequency_cm-1": 142, "symmetry": "A2u (∥ c)", "relative_intensity": 2, "raman_active": false, "kinetic_energy": "K 39%, Nd 39%, Te 22%"}, {"frequency_cm-1": 170, "symmetry": "A1g", "relative_intensity": null, "raman_active": true, "kinetic_energy": "Te 100%", "motion": "stretches Te–Te"}, {"frequency_cm-1": 173, "symmetry": "A2u (∥ c)", "relative_intensity": 0, "raman_active": false, "kinetic_energy": "Te 81%", "motion": "stretches Te–Te"}, {"frequency_cm-1": 179, "symmetry": "B1u", "relative_intensity": null, "raman_active": false, "kinetic_energy": "Te 100%", "motion": "stretches Te–Te"}, {"frequency_cm-1": 181, "symmetry": "B2g", "relative_intensity": null, "raman_active": true, "kinetic_energy": "Te 100%", "motion": "stretches Te–Te"}]}, "ground_state": {"method": "r²SCAN+rVV10", "program": "our DFT code", "energy_above_hull_meV_per_atom": 0, "magnetic_order_without_4f_moments": "none"}, "notes_on_the_results": {"notes": ["The Born charges, as means over directions and each element's atoms, are 1.38 for K, 3.02 for Nd and −1.10 for Te. A line's dipole needn't follow from the mean Born charges, since their principal values run from 1.11 to 1.92 for K, from 1.63 to 3.71 for Nd and from −2.34 to 0.07 for Te."]}, "run_times": {"this_property": ["Our DFT code, r²SCAN+rVV10 finite-difference Γ-point phonons with their ground state (12 atoms, 64 k-points): 7.8 min on 16 vCPUs (Intel Xeon).", "Our DFT code, r²SCAN DFPT permittivity and Born charges with their ground state (12 atoms, 64 k-points, 240-point k-mesh for the field's response in a reduced basis): 6.5 min on 16 vCPUs (AMD EPYC).", "Together these used 3.8 vCPU-hours."]}}